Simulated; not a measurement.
{"material": "amorphous SiO₂/largely crystalline HfO₂ with an oxide layer of 50% Lu and 50% Y", "family": "dipole layers between amorphous silica and largely crystalline hafnia", "design": {"dopant": "Lu", "codopant": "Y", "share": 50}, "added_cations_1e14_per_cm2": {"Lu": 3.63, "Y": 3.63}, "method": "Learned potentials made this structure. NEP89 quenched the two films, and PET-MAD relaxed them, and then, with every mass set to 25 u, melted the middle of the stack at 5000 K, held it at 3200 K for 4.5 ps, cooled it to 1400 K in 9 ps and then to 100 K, and relaxed it. r²SCAN at 500 eV (PAW, Γ point, dipole correction) then relaxed it for up to 12 steps, towards 0.12 eV/Å. Atoms tagged 0 stayed where the potentials put them, and those tagged 2 moved as one body. The undoped stacks' and crystalline oxides' values were calculated beforehand in the DFT code, with the same PAW files. A threshold shift is the vacuum step of a blank, which is the same stack with a layer of HfO₂, less this stack's.", "check_against_measurements": "This method missed its check: for six elements, differences between mean shifts were 0.32 V off, where 0.25 was allowed and predicting no change gives 0.44. That supports a large change's direction, and not its size. The other quantities are unchecked. No measured shift was compared for Lu. Measured with Y alone, in other stacks: −0.14 V for 0.1 nm of its oxide, and −0.22 V for 0.7 nm (Zheng et al., IEEE Transactions on Electron Devices, 2022).", "limits": "There is no silicon channel, gate metal or fixed charge, and the layer was put at the interface by hand. The potentials have no explicit long-range electrostatics. PET-MAD's energies favour large dipoles more than r²SCAN's do, so it probably exaggerates differences between layers. The slab's free faces can set its gap. The melt's height is fixed by an assumed volume for each oxide, which the added thickness mostly repeats.", "note": "This is one small glass. Its step scatters from glass to glass by 0.6 to 1.2 V, depending on the layer, so only the mean of many is a prediction. A state's shares are as the DFT code divides it among the atoms, and another division would give other shares.", "zero_of_the_shifts": "The blank only adds HfO₂ to HfO₂, which should shift nothing, yet its vacuum step lies 0.26 ± 0.05 V from that of the stack with no layer, for an unknown cause. So the zero of these shifts is unsure by about that much, and those from the blank were mostly more negative than the measured ones.", "threshold_shift_of_all_cells_V": {"mean": -0.373, "standard_error": 0.077, "cells": 128, "mean_from_the_stack_with_no_layer": -0.108}, "r2SCAN": {"vacuum_step_hafnia_less_silica_eV": -0.95, "slab_gap_eV": 4.281, "highest_filled_state_shares": {"O": 0.95, "Si": 0.0, "Hf": 0.04, "Lu": 0.01, "Y": 0.01}, "lowest_empty_state_shares": {"O": 0.4, "Si": 0.0, "Hf": 0.6, "Lu": 0.0, "Y": 0.0}, "threshold_shift_V": -0.327, "largest_force_left_eV_per_angstrom": 0.108, "dopants": {"Lu": {"effective_coordination_number": 5.05, "oxygen_bond_angstrom": 2.182, "share_of_its_oxygens_on_Si": 0.47, "share_of_its_oxygens_on_Hf": 0.53}, "Y": {"effective_coordination_number": 4.9, "oxygen_bond_angstrom": 2.234, "share_of_its_oxygens_on_Si": 0.29, "share_of_its_oxygens_on_Hf": 0.65}}, "Si_O_Si_bridges": 42, "oxygens_on_one_Si": 12, "O_O_bonds": 0}, "structure_from_the_learned_potentials": {"cell_angstrom": [10.5, 10.5, 29.0], "elements": "O O O O O O Si O Si Si Si O O O O O Si Si Si O O O O O O Si Si Si O O O Si O O O O Si O O O O Si O O O O Si Si O O Si Si O O Si O O O O O Si Si Si Si O O O Si O O O Si O O Hf O O Hf Hf Hf O O O Hf O O O O Hf O O O Hf O O Hf O O O O Hf O Hf O O Hf O O O O O O Hf Hf Hf O Hf Hf O O O Hf Hf O Hf O O O Hf O Hf O O O O O O O O Hf Hf O O Hf Lu O O Y O O Y Y Y Lu Lu O O O O O O O Lu O", "tags": "01000110010010111010110110011101111010000110111101110000110000011010101022221112112112212212212122211122122221112211111112221112121121212122221111111111111111111111", "positions_angstrom": [[2.609, 7.785, 8.138], [6.719, 4.861, 11.699], [5.663, 5.964, 8.355], [4.306, 8.141, 6.19], [8.296, 1.01, 6.026], [8.227, 9.151, 14.772], [9.136, 9.36, 13.429], [8.242, 5.737, 7.35], [5.286, 4.387, 8.289], [9.153, 2.489, 11.004], [10.488, 8.053, 6.304], [6.395, 3.799, 7.279], [3.054, 3.122, 11.548], [2.153, 3.563, 5.57], [5.357, 3.793, 9.767], [1.151, 9.744, 9.446], [2.341, 4.603, 11.438], [8.825, 5.439, 5.864], [1.258, 8.152, 9.02], [3.838, 4.085, 7.627], [4.533, 1.232, 9.92], [0.947, 4.892, 12.185], [0.274, 1.742, 5.86], [9.059, 2.768, 12.555], [5.568, 9.748, 12.81], [6.728, 1.001, 6.357], [0.624, 3.317, 6.104], [3.944, 9.808, 13.01], [7.97, 6.754, 9.548], [10.386, 8.333, 13.485], [6.477, 1.127, 7.984], [5.619, 0.276, 9.158], [9.823, 1.054, 10.583], [6.414, 9.889, 10.311], [5.53, 2.476, 11.971], [6.797, 8.0, 7.374], [0.951, 3.409, 9.196], [1.538, 8.068, 5.786], [9.853, 0.628, 8.054], [2.889, 5.972, 6.114], [6.051, 10.086, 5.933], [3.312, 7.027, 13.038], [1.392, 1.859, 9.3], [4.785, 4.361, 5.21], [3.471, 0.677, 12.243], [1.928, 4.541, 9.814], [4.112, 1.886, 11.382], [0.312, 0.618, 9.361], [9.567, 6.902, 5.566], [10.032, 3.64, 10.073], [6.642, 9.124, 11.752], [7.298, 6.142, 12.48], [9.976, 4.324, 5.534], [4.895, 9.647, 8.254], [7.15, 6.618, 8.167], [6.222, 2.207, 5.373], [2.064, 6.866, 14.114], [0.895, 7.236, 10.269], [7.487, 4.775, 5.101], [0.604, 3.731, 7.658], [3.409, 4.463, 6.093], [5.507, 8.925, 6.936], [6.265, 3.812, 5.659], [6.368, 3.472, 10.992], [3.28, 8.48, 12.279], [0.049, 7.833, 7.956], [9.214, 7.301, 18.299], [2.859, 7.511, 6.554], [8.908, 6.23, 12.229], [9.984, 9.557, 5.955], [8.176, 9.461, 12.141], [9.77, 0.587, 6.447], [8.922, 3.654, 21.885], [1.929, 8.905, 21.892], [7.172, 10.318, 22.371], [3.672, 1.259, 23.899], [0.056, 4.772, 20.232], [0.294, 6.127, 18.726], [3.643, 0.962, 18.629], [5.424, 2.406, 23.473], [4.697, 6.782, 17.188], [3.933, 4.972, 15.433], [3.677, 8.95, 23.85], [8.884, 8.191, 16.405], [5.311, 10.143, 18.187], [1.925, 6.183, 22.083], [7.175, 6.509, 23.895], [0.301, 1.212, 16.06], [7.174, 5.068, 22.369], [1.924, 3.655, 21.888], [9.908, 3.803, 15.242], [5.427, 3.652, 21.886], [3.673, 10.318, 22.374], [7.168, 5.769, 14.096], [8.924, 8.903, 21.889], [9.036, 3.517, 19.684], [0.175, 6.509, 23.897], [5.422, 0.931, 22.085], [7.174, 1.26, 23.895], [7.44, 2.141, 19.469], [5.578, 6.122, 15.385], [3.813, 7.627, 19.816], [8.923, 2.406, 23.47], [3.675, 3.7, 23.844], [4.767, 4.754, 19.114], [1.926, 7.654, 23.475], [1.924, 0.932, 22.084], [0.173, 1.26, 23.897], [3.676, 6.507, 23.895], [9.962, 0.262, 13.572], [2.012, 10.172, 18.323], [3.896, 2.231, 20.091], [0.174, 10.32, 22.373], [3.674, 5.068, 22.369], [8.868, 8.676, 19.803], [6.348, 4.621, 16.824], [5.641, 3.13, 19.877], [6.197, 6.028, 18.389], [7.247, 4.703, 20.004], [9.82, 6.566, 15.672], [2.571, 2.22, 17.429], [5.425, 7.655, 23.471], [1.924, 2.406, 23.473], [0.173, 8.951, 23.848], [5.352, 8.883, 19.819], [6.861, 7.55, 19.506], [0.287, 7.493, 20.236], [8.924, 0.93, 22.082], [2.045, 8.604, 19.758], [5.422, 8.903, 21.886], [7.018, 0.858, 17.956], [7.202, 9.991, 20.255], [5.425, 6.18, 22.08], [10.443, 10.015, 19.945], [7.172, 8.951, 23.845], [7.682, 1.595, 16.317], [7.174, 3.702, 23.847], [1.744, 4.986, 17.395], [0.171, 3.702, 23.844], [0.174, 5.07, 22.37], [8.925, 7.655, 23.474], [8.925, 6.182, 22.083], [8.598, 9.849, 17.944], [0.107, 0.202, 17.901], [8.402, 5.017, 16.089], [5.312, 2.167, 17.972], [3.362, 5.789, 11.956], [3.964, 3.866, 17.232], [10.143, 2.094, 18.633], [1.702, 7.458, 18.117], [9.045, 1.922, 14.582], [1.156, 9.988, 14.74], [2.621, 6.707, 16.317], [0.604, 3.194, 16.981], [9.751, 5.976, 10.301], [7.657, 2.711, 10.378], [3.29, 9.893, 14.48], [3.644, 10.117, 20.279], [4.593, 7.147, 14.036], [0.213, 9.13, 16.485], [6.541, 7.492, 11.949], [9.395, 4.572, 17.951], [0.069, 6.173, 13.661], [7.209, 6.945, 16.613]]}, "structure_after_r2SCAN": {"cell_angstrom": [10.5, 10.5, 29.0], "elements": "O O O O O O Si O Si Si Si O O O O O Si Si Si O O O O O O Si Si Si O O O Si O O O O Si O O O O Si O O O O Si Si O O Si Si O O Si O O O O O Si Si Si Si O O O Si O O O Si O O Hf O O Hf Hf Hf O O O Hf O O O O Hf O O O Hf O O Hf O O O O Hf O Hf O O Hf O O O O O O Hf Hf Hf O Hf Hf O O O Hf Hf O Hf O O O Hf O Hf O O O O O O O O Hf Hf O O Hf Lu O O Y O O Y Y Y Lu Lu O O O O O O O Lu O", "tags": "01000110010010111010110110011101111010000110111101110000110000011010101022221112112112212212212122211122122221112211111112221112121121212122221111111111111111111111", "positions_angstrom": [[2.609, 7.785, 8.138], [6.846, 4.926, 11.593], [5.663, 5.964, 8.355], [4.306, 8.141, 6.19], [8.296, 1.01, 6.026], [8.757, 9.613, 14.54], [9.603, 9.65, 13.137], [8.242, 5.737, 7.35], [5.286, 4.387, 8.289], [9.195, 2.575, 10.89], [10.488, 8.053, 6.304], [6.395, 3.799, 7.279], [3.234, 2.974, 11.533], [2.153, 3.563, 5.57], [5.376, 3.776, 9.759], [1.143, 9.74, 9.451], [2.601, 4.48, 11.368], [8.825, 5.439, 5.864], [1.29, 8.169, 9.028], [3.838, 4.085, 7.627], [4.67, 1.084, 10.046], [1.327, 4.701, 12.267], [0.274, 1.742, 5.86], [9.039, 2.915, 12.415], [5.955, 9.768, 12.686], [6.728, 1.001, 6.357], [0.624, 3.317, 6.104], [4.358, 9.626, 12.923], [7.962, 6.839, 9.511], [10.777, 8.547, 13.174], [6.477, 1.127, 7.984], [5.715, 0.217, 9.153], [9.866, 1.135, 10.53], [6.669, 9.844, 10.158], [5.733, 2.488, 11.964], [6.797, 8.0, 7.374], [1.062, 3.37, 9.169], [1.538, 8.068, 5.786], [9.853, 0.628, 8.054], [2.889, 5.972, 6.114], [6.051, 10.086, 5.933], [3.71, 6.976, 12.653], [1.462, 1.813, 9.219], [4.785, 4.361, 5.21], [3.751, 0.618, 12.477], [2.108, 4.426, 9.768], [4.329, 1.792, 11.484], [0.333, 0.63, 9.338], [9.567, 6.902, 5.566], [10.149, 3.676, 10.008], [7.029, 9.17, 11.608], [7.683, 6.152, 12.239], [9.976, 4.324, 5.534], [4.895, 9.647, 8.254], [7.15, 6.618, 8.167], [6.222, 2.207, 5.373], [2.464, 6.876, 13.697], [0.97, 7.194, 10.235], [7.487, 4.775, 5.101], [0.604, 3.731, 7.658], [3.409, 4.463, 6.093], [5.507, 8.925, 6.936], [6.265, 3.812, 5.659], [6.468, 3.515, 10.936], [3.712, 8.47, 11.935], [0.049, 7.833, 7.956], [9.899, 7.67, 17.936], [2.859, 7.511, 6.554], [9.251, 6.121, 11.822], [9.984, 9.557, 5.955], [8.546, 9.621, 11.915], [9.77, 0.587, 6.447], [9.635, 4.04, 21.498], [2.642, 9.291, 21.504], [7.885, 10.704, 21.983], [4.385, 1.645, 23.512], [0.751, 5.136, 19.855], [0.975, 6.48, 18.345], [4.307, 1.353, 18.265], [6.137, 2.792, 23.086], [5.219, 7.187, 16.764], [4.484, 5.226, 15.147], [4.39, 9.336, 23.463], [9.481, 8.49, 16.062], [5.996, 10.546, 17.807], [2.638, 6.569, 21.695], [7.888, 6.895, 23.507], [0.959, 1.541, 15.665], [7.886, 5.454, 21.981], [2.637, 4.041, 21.5], [10.404, 4.11, 14.897], [6.14, 4.038, 21.499], [4.386, 10.704, 21.986], [7.712, 5.891, 13.865], [9.636, 9.289, 21.501], [9.699, 3.898, 19.324], [0.888, 6.895, 23.509], [6.135, 1.317, 21.697], [7.887, 1.646, 23.507], [8.097, 2.546, 19.196], [6.097, 6.374, 15.083], [4.596, 7.993, 19.362], [9.636, 2.792, 23.082], [4.388, 4.086, 23.457], [5.328, 5.188, 18.885], [2.639, 8.04, 23.087], [2.637, 1.318, 21.696], [0.886, 1.646, 23.51], [4.389, 6.893, 23.508], [10.472, 0.535, 13.174], [2.698, 10.517, 17.94], [4.552, 2.612, 19.736], [0.887, 10.706, 21.985], [4.387, 5.454, 21.981], [9.573, 9.033, 19.426], [6.846, 5.011, 16.603], [6.288, 3.543, 19.497], [6.672, 6.5, 18.08], [7.91, 5.115, 19.629], [10.322, 6.84, 15.33], [3.164, 2.582, 17.102], [6.138, 8.041, 23.083], [2.637, 2.792, 23.085], [0.886, 9.337, 23.46], [6.063, 9.325, 19.449], [7.552, 7.97, 19.12], [1.005, 7.855, 19.859], [9.637, 1.316, 21.695], [2.764, 8.948, 19.353], [6.135, 9.289, 21.498], [7.705, 1.236, 17.717], [7.912, 10.412, 19.854], [6.138, 6.566, 21.692], [11.152, 10.372, 19.559], [7.884, 9.337, 23.457], [8.357, 2.073, 16.126], [7.887, 4.088, 23.459], [2.33, 5.367, 17.02], [0.884, 4.088, 23.456], [0.887, 5.456, 21.982], [9.638, 8.041, 23.086], [9.638, 6.568, 21.695], [9.283, 10.212, 17.589], [0.787, 0.545, 17.528], [8.914, 5.28, 15.831], [5.964, 2.565, 17.653], [3.674, 5.711, 11.612], [4.458, 4.299, 17.011], [10.771, 2.435, 18.246], [2.387, 7.824, 17.728], [9.586, 2.165, 14.354], [1.69, 10.337, 14.34], [3.184, 7.182, 15.82], [1.196, 3.56, 16.586], [9.817, 5.995, 9.809], [7.73, 2.801, 10.204], [3.719, 9.444, 14.404], [4.333, 10.486, 19.895], [5.035, 7.144, 13.589], [0.838, 9.45, 16.08], [6.993, 7.561, 11.823], [10.063, 4.924, 17.606], [0.428, 6.317, 13.301], [7.78, 7.292, 16.297]]}, "run_times": ["melt and quench of 2 cells with the learned potential PET-MAD, 64 runs (164 atoms): 2,047 to 5,212 s each on 4 vCPUs (AMD EPYC, Intel Xeon).", "r²SCAN relaxation, 128 runs (164 atoms): 135 to 1,045 s each on 16 vCPUs (AMD EPYC, Intel Xeon).", "HSE06 single point, 4 runs (164 atoms): 810 to 1,024 s each on 16 vCPUs (Intel Xeon)."]}